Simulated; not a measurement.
{"formula": "Co21In2B6", "space_group": "Fm-3m", "property": "relaxed structure and formation energy", "method": {"name": "r²SCAN", "program": "dft", "known_error": "On magnetic metals in our tests, it missed measured formation enthalpies by 0.08 eV per atom and volumes by 2% on average. Its competing phases and elements may have used one too. Put on one zero, their energies agreed within 0.13 meV per atom in nine of ten, but about one magnetic run in fifty ended in another state."}, "notes": ["A learned potential took the relaxation's first steps, and DFT finished it. No distortion of lower symmetry was looked for, except any that an order of spins or orbitals brings, so the crystal may be unstable against one.", "The hull is built from a list of measured and predicted phases of these elements, in the same method. Most of those were relaxed by a learned potential and then loosely by DFT, which in a few left the potential's cell as it was.", "In our tests the cohesive energies of 22 transition metals missed by 0.4 eV per atom on average, and a compound carries its elements' errors in proportion.", "The states at the Fermi level are averaged over about 0.1 eV.", "A label such as Co1 counts that element's sites, in the structure's order.", "Our list of phases has no other structure of this formula, so none was compared.", "r²SCAN puts the magnetic metals Cr, Fe and Co too low in energy beside many of their compounds, so one that has been made can seem unstable, most of all where that element is among its competing phases. In our tests, the formation energies of CoSb, Co₂P, Zr₂Co, HfCo₂, FeGe, FeSi and Cr₃Si lay about 0.1 to 0.2 eV per atom above measured ones, but those of Pt's alloys with Cr or Fe (CrPt₃, FePt, FePt₃ and Fe₃Pt) lay about as far below.", "r²SCAN can give a metal moments that are too large, or that the real one lacks, and can choose the wrong order."], "structure": {"cell": {"a": 10.538}, "sites": [["Co", "4a", 0, 0, 0], ["Co", "32f", 0.3877, 0.3877, 0.3877], ["Co", "48h", 0, 0.1707, 0.1707], ["In", "8c", 0.25, 0.25, 0.25], ["B", "24e", 0.2699, 0, 0]], "relaxed_in": "r²SCAN", "before_relaxation": {"source": "a calculated one from the Materials Project", "space_group": "Fm-3m", "cell": {"a": 10.568}, "sites": [["Co", "4a", 0, 0, 0], ["Co", "32f", 0.3865, 0.3865, 0.3865], ["Co", "48h", 0, 0.1674, 0.1674], ["In", "8c", 0.25, 0.25, 0.25], ["B", "24e", 0.2763, 0, 0]]}}, "values": {"formation_energy_eV_per_atom": -0.06, "energy_above_hull_meV_per_atom": 60, "cohesive_energy_eV_per_atom": 4.93, "band_gap_eV": 0.0, "states_at_fermi_level_per_eV_per_atom": 0.85, "unenhanced_sommerfeld_coefficient_mJ_per_K2_per_mol_of_atoms": 2.0, "density_g_per_cm3": 8.7, "volume_Å3_per_atom": 10.09, "magnetic_order": "ferromagnetic", "kind_of_order_is_decided_in_this_method": true, "net_moment_μB_per_formula_unit": 28.68, "dimensions_of_bonding": 3, "is_polar": false, "nearest_neighbours_Å": {"Co–B": 2.08, "Co–Co": 2.36, "Co–In": 2.51}, "neighbours": {"Co1": "12 Co at 2.54 Å", "Co2": "3 B at 2.08 Å, 9 Co (3 at 2.37 and 6 at 2.65 Å) and 1 In at 2.51 Å", "Co3": "2 B at 2.08 Å (150° apart), 10 Co (1 at 2.36, 5 at 2.54 and 4 at 2.65 Å) and 2 In at 2.89 Å", "In": "16 Co (4 at 2.51 and 12 at 2.89 Å)", "B": "8 Co at 2.08 Å [BCo₈ square antiprism]"}, "lowest_mixture_of_other_formulas": [{"formula": "Co", "share_of_atoms": 0.494}, {"formula": "CoB", "space_group": "Pnma", "share_of_atoms": 0.414, "formation_energy_eV_per_atom": -0.287, "structure_is_from": "the Materials Project"}, {"formula": "CoIn3", "space_group": "P4_2/mnm", "share_of_atoms": 0.092, "formation_energy_eV_per_atom": -0.011, "structure_is_from": "the Materials Project"}], "energy_above_that_mixture_meV_per_atom": 60}, "notes_on_the_results": {"notes": ["The formation energy is relative to ferromagnetic fcc Co (lower in r²SCAN than its usual form), tetragonal In and α-rhombohedral B.", "The relaxed crystal is itself among the listed phases, one from the Materials Project, and the Materials Project or the COD lists a sample in its space group."]}, "run_times": {"relaxation_and_ground_state": ["The learned potential PET-OMat, first guess at the structure, which DFT may not use (29 atoms): 11 s on 4 vCPUs (AMD EPYC).", "r²SCAN single point, 10 runs: from 23 s (29 atoms, 6×6×6 k-mesh, light settings) to 2.3 min (29 atoms, 7×7×7 k-mesh, spin-polarised) on 4 vCPUs, summing to 10 min.", "r²SCAN relaxation, 3 runs (29 atoms, 5×5×5 k-mesh, spin-polarised): from 40 s (5 steps) to 86 s (10 steps) on 4 vCPUs, summing to 3.0 min.", "r²SCAN single point, with its SCF unconverged, 2 runs (29 atoms, 6×6×6 k-mesh, spin-polarised, light settings): 13 to 14 min each on 16 vCPUs.", "r²SCAN single point, with its SCF unconverged, 2 runs (29 atoms, 6×6×6 k-mesh, spin-polarised, light settings): 8.4 to 13 min each on 4 vCPUs.", "r²SCAN single point (29 atoms, 6×6×6 k-mesh, spin-polarised, light settings): 19 min on 32 vCPUs (AMD EPYC).", "r²SCAN single point, 4 runs (29 atoms, 6×6×6 k-mesh, spin-polarised, light settings): 75 s to 4.5 min each on one H100 GPU, summing to 9.4 min.", "r²SCAN single point with band energies (29 atoms, 7×7×7 k-mesh, bands at 47 k-points, spin-polarised): 67 s on 4 vCPUs (AMD EPYC 9R45).", "Together these used 20 vCPU-hours and 9.4 min of an H100."]}}